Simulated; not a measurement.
{"formula": "CaLu2O4", "space_group": "Pnma", "property": "point defect", "of": {"defect": "Lu on Ca's site"}, "method": {"name": "HSE06 supercell at one k-point, with the atoms held where r²SCAN left them after a search in PBEsol, and corrected for its size", "program": "VASP 6.6.1, with our DFT code for the band gap and the permittivities, and pydefect 0.10.1 for the correction", "known_error": "This sort of defect wasn't checked systematically, but donors' levels deeper than 0.1 eV were 0.3 eV from measured ones on average, and anion vacancies' 0.5 eV."}, "notes": ["Charges from +1 to −1 were calculated, in a supercell of 84 atoms whose images lie 9.7 Å apart. There, at one mean-value k-point, away from Γ, VASP relaxed eleven defect structures with PBEsol, and then, with r²SCAN, the best at each charge that the defect held. A relaxation stops, often at its first step in the second functional, once it is predicted to gain under 4 meV more in the first or 8 meV in the second, and that gain is counted. One that runs out of steps may have up to 50 meV left. The size correction (after Kumagai and Oba) uses a static permittivity of 18 to 48 by axis.", "Only the nearest neighbours are listed, so longer bonds may be left out.", "The remaining notes are on the crystal's structure and ground state.", "The gap in r²SCAN is typically 20 to 30% too narrow, by our tests."], "caution": "Some of these results are doubtful; see the notes after them.", "values": {"host_band_gap_eV": 5.35, "stable_charges": [1, 0, -1], "transition_levels": [{"charges": "+1/0", "above_valence_band_eV": 5.04, "below_conduction_band_eV": 0.31}, {"charges": "0/-1", "above_valence_band_eV": 5.21, "below_conduction_band_eV": 0.14}]}, "structure": {"cell": {"a": 9.692, "b": 3.285, "c": 11.549}, "sites": [["Ca", "4c", 0.2454, 0.25, 0.1489], ["Lu", "4c", 0.0769, 0.25, 0.8895], ["Lu", "4c", 0.0786, 0.25, 0.3876], ["O", "4c", 0.0781, 0.25, 0.5801], ["O", "4c", 0.2866, 0.25, 0.8185], ["O", "4c", 0.3685, 0.25, 0.5214], ["O", "4c", 0.491, 0.25, 0.2858]], "relaxed_in": "r²SCAN", "starting_structure": "a measured one from the Crystallography Open Database"}, "ground_state": {"method": "r²SCAN", "program": "our DFT code", "energy_above_hull_meV_per_atom": 32, "magnetic_order": "none"}, "notes_on_the_results": {"notes": ["VASP then ran HSE06 on four of the defect's structures and on the perfect cell, with the atoms held. Those are the states that were stable in r²SCAN or might become so, and the hybrid hasn't tested any other charge. The valence-band top is the perfect cell's highest level, moved by r²SCAN's step from its k-point to the true top, and the gap of 5.3 eV is HSE06's by our DFT code.", "As the Fermi level rises through the gap, the defect's charge goes from +1 to 0, then −1. (+1/0) lies 5.04 eV above the valence-band top and 0.31 eV below the conduction-band bottom. (0/−1) lies 5.21 eV above the valence-band top and 0.14 eV below the conduction-band bottom.", "Counting from the valence-band top, the study from r²SCAN's energies, in the same gap, has (+1/0) at 4.88 eV; (0/−1) unsettled at 5.22 eV. That study's energy at a charge of 0 isn't plain r²SCAN's, whose self-interaction tends to spread a carrier. The trapped electron's energy is taken from its orbital, as calculated in the same structure without that carrier. Not all of that study's levels are settled.", "At a charge of +1, it has 8 O at 2.35 to 2.76 Å, where Ca had 8 O at 2.47 to 2.86 Å. At a charge of 0, with one unpaired electron and 67% of the atoms' spin on three Lu, it has 8 O at 2.36 to 2.99 Å, where Ca had 8 O at 2.47 to 2.86 Å. At a charge of −1, it has 7 O at 2.36 to 2.83 Å, where Ca had 8 O at 2.47 to 2.86 Å (of which 1 O is now 3.07 Å away), and lies 0.3 Å off the site.", "With self-interaction taken out, the study in r²SCAN traps an electron 0.47 eV from the conduction-band bottom, at a charge of 0. Methods can differ by half an eV or more on such a carrier, even on one structure.", "At a charge of −1 the extra electrons spread widely from each of the search's usual starting structures that settled in PBEsol, whose conduction band lies too low. So four distorted starting structures were relaxed again at a k-point where that band lies 0.70 eV higher. The lowest structure that kept those electrons localised was relaxed in r²SCAN at the usual k-point, and kept them there too.", "The charge 0 is stable by only 0.08 eV, which is within this method's error, so it may not be stable at all. HSE06 often makes so wide a gap too narrow, by a few tenths of an eV or, in the widest, by over 2 eV, so levels may lie further from one edge or both than is given, and one just inside the true gap may be missed."]}, "run_times": {"this_property": ["Our DFT code, r²SCAN single point (28 atoms, 24 k-points): 21 s on 4 vCPUs (Intel Xeon 6975P-C).", "Our DFT code, HSE06 single point (28 atoms, 12 k-points): 70 s on 16 vCPUs (Intel Xeon).", "Our DFT code, r²SCAN single point with band energies (28 atoms, 81 k-points, bands at 4 k-points): 30 s on 4 vCPUs (Intel Xeon 6975P-C).", "Our DFT code, r²SCAN DFPT Γ-point phonons, permittivity and Born charges with their ground state (28 atoms, 24 k-points, further k-points of its own for the field's response): 1.8 min on 16 vCPUs (AMD EPYC).", "pydefect, finite-size charge corrections, 21 runs: 2 to 4 s each on 4 vCPUs, summing to 55 s.", "Its runs, timed or not, include those on the perfect crystal, and the semilocal search for the defect's structures."]}}